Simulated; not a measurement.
{"formula": "Yb6Fe23", "space_group": "Fm-3m", "property": "electric field gradients and quadrupole couplings", "method": {"name": "r²SCAN", "program": "dft", "known_error": "In our tests on 74 crystals, none a known magnet or with a U, 83 quadrupole couplings lay typically 10% from the measured ones, but small ones can be far off, and in four salts with nearly degenerate d orbitals Fe's Mössbauer splittings were mostly 1.6 to 3 times too large."}, "notes": ["The gradients are for atoms at rest. Vzz is the tensor's principal value of largest size. A site's number counts its element's sites in the structure's order.", "Spin–orbit coupling is left out, which can move the gradients at and beside Yb. In our tests it moved some heavy elements' by next to nothing, and Bi's in Bi₂Se₃ by over half.", "The gradients are those of the magnetic state, whose order, uneven filling of the orbitals or slight distortion can give a site a gradient or an asymmetry that the structure's symmetry forbids. Where it makes a site's atoms differ, the largest is given.", "The remaining notes are on the crystal's structure and ground state.", "r²SCAN binds trivalent Yb too weakly, by about 0.6 eV for each Yb atom beyond its usual error, and divalent YbCl₂ by 0.4, in our tests against measurement. It also puts Yb's filled 4f levels too high, which narrows the gap of a compound of divalent Yb or closes it. r²SCAN puts the magnetic metals Cr, Fe and Co too low in energy beside many of their compounds, so one that has been made can seem unstable, most of all where that element is among its competing phases.", "r²SCAN can give a metal moments that are too large, or that the real one lacks, and can choose the wrong order."], "values": {"sites": {"Yb": {"Vzz_1e21_V_per_m2": null}, "Fe1": {"Vzz_1e21_V_per_m2": 0.0}, "Fe2": {"Vzz_1e21_V_per_m2": -5.29, "asymmetry": 0.34, "Vzz_axis": "along ⟨100⟩"}, "Fe3": {"Vzz_1e21_V_per_m2": -3.37, "asymmetry": 0.0, "Vzz_axis": "along ⟨111⟩ (towards a neighbouring Fe)"}, "Fe4": {"Vzz_1e21_V_per_m2": 5.1, "asymmetry": 0.0, "Vzz_axis": "along ⟨111⟩"}}}, "structure": {"cell": {"a": 12.016}, "sites": [["Yb", "24e", 0.2909, 0, 0], ["Fe", "4a", 0, 0, 0], ["Fe", "24d", 0, 0.25, 0.25], ["Fe", "32f", 0.1216, 0.1216, 0.1216], ["Fe", "32f", 0.3241, 0.3241, 0.3241]], "relaxed_in": "r²SCAN", "starting_structure": "a measured one from the Crystallography Open Database"}, "ground_state": {"method": "r²SCAN", "program": "dft", "energy_above_hull_meV_per_atom": 68, "magnetic_order": "ferromagnetic"}, "notes_on_the_results": {"notes": ["In 10²¹ V/m², Vzz comes out as +18.4 (asymmetry 0.00) at Yb. That isn't given as a value, since the f shell may be partly filled, and this calculation can't be relied on for which of its orbitals are filled.", "By Löwdin's projections, Fe2's d orbitals hold 6.78 electrons, and dxy + dx²−y² − (dxz + dyz)/2 − dz² is −0.07, with z along the axis of Vzz; Fe3's d orbitals hold 6.68 electrons, and dxy + dx²−y² − (dxz + dyz)/2 − dz² is −0.04, with z along the axis of Vzz; Fe4's d orbitals hold 6.75 electrons, and dxy + dx²−y² − (dxz + dyz)/2 − dz² is +0.10, with z along the axis of Vzz. These counts move charge from anions to cations, so they compare only between sites with like neighbours, and to about 0.03 electron. A positive imbalance makes Vzz more positive, but uneven p orbitals, which aren't counted, often outweigh it."]}, "run_times": {"this_property": ["r²SCAN single point with electric field gradients, 2 runs (29 atoms, spin-polarised): 1.9 min (5×5×5 k-mesh) and 2.9 min (6×6×6 k-mesh) on 16 vCPUs (Intel Xeon).", "r²SCAN single point (29 atoms, 6×6×6 k-mesh, spin-polarised): 4.2 min on 16 vCPUs (Intel Xeon).", "Together these used 2.4 vCPU-hours."]}}